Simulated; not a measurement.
{"formula": "Ca3SiO", "space_group": "Pnma", "property": "elastic stiffness", "method": {"name": "r²SCAN, from the stresses under small strains with the atoms relaxed, at 0 K", "program": "dft", "known_error": "In our tests of r²SCAN on semiconductors and insulators without moments, the bulk modulus was typically 6% from the measured one (167 crystals), and the shear modulus 4%, mostly too high (57)."}, "caution": "Some of these results are doubtful; see the notes after them.", "values": {"bulk_modulus_GPa": null, "shear_modulus_GPa": null, "young_modulus_GPa": null, "poisson_ratio": null, "elastically_stable": null, "elastic_constants_GPa": null, "density_g_per_cm3": 2.63}, "structure": {"cell": {"a": 6.638, "b": 9.397, "c": 6.656}, "sites": [["Ca", "4c", -0.0017, 0.25, 0.0343], ["Ca", "8d", 0.2362, 0.5176, 0.2638], ["Si", "4c", 0.0056, 0.25, 0.5007], ["O", "4a", 0, 0, 0]], "relaxed_in": "r²SCAN", "starting_structure": "a measured one from the Crystallography Open Database"}, "ground_state": {"method": "r²SCAN", "program": "dft", "energy_above_hull_meV_per_atom": 0, "magnetic_order": "none"}, "notes_on_the_results": {"notes": ["A strain of about 1% moves atoms by up to 0.33 Å, too far for the stresses to be taken as linear in it, so there are no reliable elastic constants. The crystal is very soft along that motion, or unstable. Atoms of the site Ca2, counting that element's sites in the structure's order, move furthest, one of them roughly along [10−1], under the strain ε₃ = −1%, ε₆ = +1.5% (x along a and y in the plane of a and b).", "A linear fit to the stresses all the same gives, in GPa, C₁₁ = 137, C₁₂ = 27.5, C₁₃ = 30.6, C₂₂ = 129, C₂₃ = 32.9, C₃₃ = 126, C₄₄ = 52.5, C₅₅ = 44.5, C₆₆ = 40.3 (atoms relaxed under strains of about 1%, x along a and y in the plane of a and b). Hill's mean of those gives a bulk modulus of 63.8 GPa and a shear modulus of 47.3 GPa. These numbers may be far off, and don't count as results.", "The remaining notes are on the crystal's structure and ground state.", "In r²SCAN, a gap as narrow as this crystal's is often half the real one, or less."]}, "run_times": {"this_property": ["r²SCAN relaxation in a fixed cell for the elastic constants, 6 runs (20 atoms, 486 k-points): from 2.1 min (7 steps) to 8.7 min (13 steps) on 16 vCPUs (AMD EPYC), summing to 36 min."]}}